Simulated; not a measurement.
{"formula": "C8H24N6NiO4", "space_group": "P-1", "property": "band gap", "method": {"name": "HSE06, without phonons or spin–orbit coupling", "program": "dft", "known_error": "In our tests on 44 magnetic insulators of 3d metals, HSE06 missed the measured gap, mostly an edge of absorption, by 0.7 eV on average, and was usually too wide."}, "notes": ["The least direct gap is taken within one spin.", "Excitations within a partly filled d shell can absorb light far below this gap.", "Coordinates of k are in the reciprocal axes of the conventional cell.", "The remaining notes are on the crystal's structure and ground state.", "r²SCAN+rVV10 can choose the wrong magnetic order, or give one to a crystal that really has none."], "caution": "The crystal's structure or ground state is in some doubt; see the notes after the results.", "values": {"band_gap_eV": 3.63, "gap_type": "indirect", "valence_top_at": "zone-boundary point k = (0.5, 0.5, 0.5)", "conduction_bottom_at": "zone-boundary point k = (0, 0.5, 0.5)", "least_direct_gap_eV": 3.7, "least_direct_gap_at": "zone-boundary point k = (0.5, 0.5, 0)"}, "structure": {"cell": {"a": 6.325, "b": 6.824, "c": 8.952, "alpha": 70.84, "beta": 85.11, "gamma": 67.92}, "sites": [["N", "2i", 0.1125, 0.6673, 0.1401], ["N", "2i", 0.2139, 0.9534, 0.8055], ["N", "2i", 0.2547, 0.0385, 0.1098], ["H", "2i", 0.0292, 0.8448, 0.3801], ["H", "2i", 0.0253, 0.4863, 0.3654], ["H", "2i", 0.1353, 0.5521, 0.0855], ["H", "2i", 0.0858, 0.7541, 0.737], ["H", "2i", 0.198, 0.3585, 0.7827], ["H", "2i", 0.2433, 0.1759, 0.5805], ["H", "2i", 0.2665, 0.6405, 0.1863], ["H", "2i", 0.3262, 0.6077, 0.8686], ["H", "2i", 0.3344, 0.8557, 0.5136], ["H", "2i", 0.3707, 0.9439, 0.8361], ["H", "2i", 0.4491, 0.5655, 0.6118], ["H", "2i", 0.4309, 0.2581, 0.3497], ["Ni", "1a", 0, 0, 0], ["C", "2i", 0.0476, 0.3574, 0.7324], ["C", "2i", 0.1186, 0.1603, 0.6718], ["C", "2i", 0.2525, 0.752, 0.7633], ["C", "2i", 0.4093, 0.7286, 0.6261], ["O", "2i", 0.2788, 0.2217, 0.0756], ["O", "2i", 0.3894, 0.8773, 0.2136]], "relaxed_in": "r²SCAN+rVV10", "starting_structure": "a measured one from the Crystallography Open Database"}, "ground_state": {"method": "r²SCAN+rVV10", "program": "dft", "energy_above_hull_meV_per_atom": 228, "band_gap_eV": 1.9, "magnetic_order": "ferromagnetic", "kind_of_order_is_decided_in_this_method": false}, "notes_on_the_results": {"notes": ["Both edges belong to the majority spin.", "The remaining notes are on the crystal's structure and ground state.", "Its volume ends 7% smaller than in the measured structure from which it began. The calculation leaves out thermal and zero-point expansion.", "The magnetic order is undecided, since the lowest states are too close to rank with confidence.", "The gap depends on the order: in r²SCAN+rVV10 and on the same k-points, another state, with opposed spins and no net moment, has a gap that is 0.16 eV wider."]}, "run_times": {"this_property": ["HSE06 single point with band energies (43 atoms, 24 k-points, bands at 4 k-points, spin-polarised): 23 s on 16 vCPUs (AMD EPYC)."]}}